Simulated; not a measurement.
{"formula": "Ag3SbSe2S2", "space_group": "C2", "property": "point defect", "of": {"defect": "N on S's site"}, "method": {"name": "DD-RSH-CAM supercell at one k-point, with the atoms held where r²SCAN+rVV10 left them after a search in PBEsol, and corrected for its size", "program": "VASP 6.6.1, with our DFT code for the band gap and the permittivities, and pydefect 0.10.1 for the correction", "known_error": "Four deep acceptors' levels were 0.4 to 1.2 eV deeper than measured."}, "notes": ["Charges from +1 to −1 were calculated, in a supercell of 48 atoms whose images lie 10.7 Å apart. There, at one mean-value k-point, away from Γ, VASP relaxed ten defect structures with PBEsol, and then, with r²SCAN+rVV10, the best at each charge that the defect held. A relaxation stops, often at its first step in the second functional, once it is predicted to gain under 4 meV more in the first or 8 meV in the second, and that gain is counted. One that runs out of steps may have up to 50 meV left. The size correction (after Kumagai and Oba) uses a static permittivity of 10.7 to 14.6 by axis.", "VASP then ran DD-RSH-CAM on three of the defect's structures and on the perfect cell, with the atoms held. Those are the states that were stable in r²SCAN or might become so, and the hybrid hasn't tested any other charge. The valence-band top is the perfect cell's highest level, moved by r²SCAN's step from its k-point to the true top, and the gap of 1.3 eV is DD-RSH-CAM's by our DFT code. These values leave out spin–orbit coupling, which hardly changes the ground state's gap. DD-RSH-CAM's share of exact exchange falls from 100% at short range to 10% at long range, which is the inverse of the crystal's electronic permittivity, and is half way between at 0.4 Å.", "Only the nearest neighbours are listed, so longer bonds may be left out.", "The remaining notes are on the crystal's structure and ground state.", "r²SCAN+rVV10 puts Cu's and Ag's filled d levels too high, so such a compound's gap is typically 0.6 to 1.1 eV too narrow, and can close."], "caution": "Some of these results are doubtful; see the notes after them.", "structure": {"cell": {"a": 12.639, "b": 5.698, "c": 6.149, "beta": 118.61}, "sites": [["Ag", "2a", 0, 0, 0], ["Ag", "4c", 0.2191, 0.3434, 0.2694], ["Sb", "2b", 0, 0.4438, 0.5], ["Se", "4c", 0.1435, 0.169, 0.8354], ["S", "4c", 0.1099, 0.6717, 0.3511]], "relaxed_in": "r²SCAN+rVV10", "starting_structure": "a calculated one from the Open Quantum Materials Database"}, "values": {"host_band_gap_eV": 1.26, "stable_charges": [1, -1], "further_charges_may_be_stable": true, "transition_levels": [{"charges": "+1/-1", "above_valence_band_eV": 0.44, "below_conduction_band_eV": 0.82}]}, "ground_state": {"method": "r²SCAN+rVV10", "program": "our DFT code", "energy_above_hull_meV_per_atom": 42, "magnetic_order": "none"}, "notes_on_the_results": {"notes": ["As the Fermi level rises through the gap, the defect's charge goes from +1 to −1. (+1/−1) lies 0.44 eV above the valence-band top and 0.82 eV below the conduction-band bottom. It takes more than one electron at once, but there the charge 0 lies 0.01 eV higher, so near that a negative U isn't shown.", "Counting from the valence-band top, the study from r²SCAN+rVV10's energies, in HSE06's gap of 1.1 eV, has (+1/−1) at 0.41 eV. That puts (+1/−1) 0.67 eV below HSE06's conduction-band bottom.", "At a charge of −1, it has 1 Sb at 1.95 Å and 3 Ag at 2.20 to 2.29 Å, where S had 1 Sb at 2.38 Å and 3 Ag at 2.50 to 2.69 Å. At a charge of +1, it has 1 S at 1.60 Å, 1 Sb at 2.16 Å and 1 Ag at 2.29 Å, where S had 1 Sb at 2.38 Å and 3 Ag at 2.50 to 2.69 Å (of which 2 Ag are now 3.34 to 3.90 Å away), and lies 0.7 Å off the site, and one S atom has moved 1.9 Å towards the defect's site.", "At a charge of +1, DD-RSH-CAM leaves a force of 1.4 eV/Å, net of any in the perfect cell, on an atom, so that state might gain up to some tenths of an eV by relaxing.", "The remaining notes are on the crystal's structure and ground state.", "The crystal's relaxation moved far from the starting structure."]}, "run_times": {"this_property": ["Our DFT code, r²SCAN DFPT permittivity and Born charges with their ground state (8 atoms, 200 k-points, further k-points of its own for the field's response): 76 s on 16 vCPUs (AMD EPYC).", "Our DFT code, RPA@r²SCAN dielectric matrix at one q-point with its ground state (8 atoms, 4 k-points, 811 empty bands, 150 eV screening cutoff): 19 s on 16 vCPUs (AMD EPYC).", "Our DFT code, DD-RSH-CAM single point (8 atoms, 75 k-points): 95 s on 16 vCPUs (AMD EPYC).", "Our DFT code, DD-RSH-CAM's screened stand-in single point with band energies (8 atoms, 75 k-points, bands at 2 k-points): 2.2 min on 16 vCPUs (AMD EPYC).", "Our DFT code, r²SCAN single point, 2 runs (8 atoms): 22 s (200 k-points) and 46 s (48 k-points) on 4 vCPUs.", "Our DFT code, r²SCAN single point with band energies (8 atoms, 120 k-points, bands at 172 k-points): 19 s on 16 vCPUs (AMD EPYC).", "Our DFT code, r²SCAN single point with band energies (8 atoms, 120 k-points, bands at 5 k-points): 25 s on 4 vCPUs (AMD EPYC).", "Our DFT code, HSE06 single point with band energies (8 atoms, 75 k-points, bands at 2 k-points): 96 s on 16 vCPUs (AMD EPYC).", "Our DFT code, r²SCAN single point with band energies (8 atoms, 5×5×5 k-mesh, bands at 4 k-points): 16 s on 4 vCPUs (AMD EPYC).", "Our DFT code, r²SCAN DFPT Γ-point phonons, permittivity and Born charges with their ground state (8 atoms, 200 k-points, further k-points of its own for the field's response): 2.3 min on 16 vCPUs (AMD EPYC).", "pydefect, finite-size charge corrections, 11 runs: 2 to 4 s each on 4 vCPUs (AMD EPYC), summing to 30 s.", "Its runs, timed or not, include those on the perfect crystal, and the semilocal search for the defect's structures."]}}